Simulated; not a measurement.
{"formula": "MgGa4Sn", "space_group": "P-1", "property": "plasma frequency and Fermi velocity", "method": {"name": "r²SCAN", "program": "The DFT code and BoltzTraP2 26.3.1", "known_error": "In our tests on 28 metals, its plasma frequencies missed the measured ones by 13% in the median and were mostly too high, most of all in the magnets Fe and FeSn, at 1.7 and 2.6 times the measured."}, "notes": ["BoltzTraP2 interpolated the bands from 9110 irreducible k-points. The sums over the Fermi surface are at 300 K, without spin–orbit coupling. The plasma frequency is Drude's, unscreened. All electrons are taken to have one mean free path λ, which isn't calculated. Correlations that make electrons heavier are left out.", "The remaining notes are on the crystal's structure and ground state.", "r²SCAN puts grey tin, the reference for Sn, about 0.1 eV per atom too far below white tin, the metal (against the real difference in Mehl et al., arXiv:2010.07168). So a metal's formation energy can be about 0.1 eV too high for each Sn atom, as our fit to measured intermetallics also finds, with a wide scatter. That changes its energy above the hull only where elemental Sn is a competing phase."], "caution": "The crystal's structure or ground state is in some doubt; see the notes after the results.", "values": {"plasma_frequency_eV": 5.27, "rms_fermi_velocity_1e5_m_per_s": 8.56, "resistivity_times_mean_free_path_1e-16_ohm_m2": 16.3, "lowest_plasma_frequency_eV": 4.48, "highest_plasma_frequency_eV": 6.12, "resistivity_times_mean_free_path_along_best_axis_1e-16_ohm_m2": 12.8, "resistivity_times_mean_free_path_along_worst_axis_1e-16_ohm_m2": 21.5}, "structure": {"cell": {"a": 5.095, "b": 7.177, "c": 8.391, "alpha": 122.97, "beta": 89.58, "gamma": 99.27}, "sites": [["Mg", "2i", 0.1108, 0.4396, 0.1596], ["Ga", "2i", 0.1579, 0.7567, 0.5593], ["Ga", "2i", 0.2351, -0.0194, 0.9247], ["Ga", "2i", 0.352, 0.4561, 0.6096], ["Ga", "2i", 0.412, 0.6615, 0.987], ["Sn", "2i", 0.2689, 0.9689, 0.3577]], "relaxed_in": "r²SCAN", "starting_structure": "a calculated one from the Alexandria database"}, "ground_state": {"method": "r²SCAN", "program": "dft", "energy_above_hull_meV_per_atom": 113, "magnetic_order": "none"}, "notes_on_the_results": {"notes": ["The plasma frequency is 6.12 eV at 21° from [1−10], 5.10 at 19° from [110] and 4.48 at 16° from [111], with a root mean square of 5.27. On their own k-mesh, these sums have 0.31 states per eV and atom at the Fermi level.", "The resistivity times λ is 12.8 × 10⁻¹⁶ Ω m² at 21° from [1−10], 16.8 at 19° from [110] and 21.5 at 16° from [111], with a harmonic mean of 16.3.", "The remaining notes are on the crystal's structure and ground state.", "The crystal's relaxation moved far from the starting structure.", "Started from a learned potential's guess instead, DFT relaxes the crystal into another form, with space group P-1 and 20.21 Å³ per atom, which is 5 meV per atom lower, and which the energy above the hull doesn't count."]}, "run_times": {"this_property": ["r²SCAN single point with band energies, 13 runs (12 atoms, 192 k-points): from 15 s (bands at 164 k-points) to 73 s (bands at 2,277 k-points) on 16 vCPUs, summing to 9.3 min.", "BoltzTraP2, band interpolation and Boltzmann transport, 3 runs (12 atoms, 6 bands): from 11 s (164 irreducible k-points) to 19 s (1,171 irreducible k-points) on 4 vCPUs (AMD EPYC), summing to 44 s.", "BoltzTraP2, band interpolation and Boltzmann transport, 2 runs (12 atoms, 6 bands): 27 s (3,332 irreducible k-points) and 3.1 min (9,110 irreducible k-points) on 32 vCPUs (AMD EPYC).", "Together these used 4.4 vCPU-hours."]}}